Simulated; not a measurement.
{"formula": "AgPtSbS3", "space_group": "P2_12_12_1", "property": "Bader charges", "method": {"name": "r²SCAN, with Bader's analysis of the density", "program": "our DFT code", "known_error": "In our tests on over 100 crystals, our DFT code's and VASP's mean charges of an element differed by 0.01 e in the median, and by about 0.3 e at most, in perchlorates, where our DFT code's match a calculation with all the electrons."}, "notes": ["Sites are numbered by element in the order of the structure's list, and are given only where an element's atoms differ by 0.05 e or more.", "A Bader charge is not an oxidation state: in a salt it's usually smaller, and in an alloy it also counts how the atoms share the space.", "Our own script averages the atoms' charges, and gives any maximum of the density on a bond between two like atoms of a non-metal or metalloid to those atoms.", "The values leave out spin–orbit coupling.", "The remaining notes are on the crystal's structure and ground state.", "r²SCAN puts Cu's and Ag's filled d levels too high, so such a compound's gap is typically 0.6 to 1.1 eV too narrow, and can close."], "structure": {"cell": {"a": 4.981, "b": 7.974, "c": 13.406}, "sites": [["Ag", "4a", 0.0443, 0.1394, 0.4407], ["Pt", "4a", 0.0153, 0.6112, 0.7458], ["Sb", "4a", 0.0199, 0.1511, 0.1297], ["S", "4a", 0.1854, 0.126, 0.9127], ["S", "4a", 0.2239, 0.356, 0.7121], ["S", "4a", 0.2159, 0.5941, 0.9019]], "relaxed_in": "r²SCAN", "starting_structure": "a calculated one from the Open Quantum Materials Database"}, "values": {"mean_charges_e": {"Ag": 0.44, "Pt": 0.23, "Sb": 1.22, "S": -0.63}, "charges_of_unlike_sites_e": {"S1": -0.69, "S2": -0.54, "S3": -0.65}, "mean_basin_volumes_Å3": {"Ag": 20.6, "Pt": 21.5, "Sb": 23.6, "S": 22.5}}, "ground_state": {"method": "r²SCAN", "program": "our DFT code", "energy_above_hull_meV_per_atom": 11, "magnetic_order": "none"}, "run_times": {"this_property": ["Our DFT code, r²SCAN single point with Bader charges (24 atoms, 80 k-points): 28 s on 16 vCPUs (AMD EPYC)."]}}